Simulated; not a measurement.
{"formula": "Hf5Ir6Zn", "space_group": "Immm", "property": "plasma frequency and Fermi velocity", "method": {"name": "r²SCAN", "program": "The DFT code and BoltzTraP2 26.3.1", "known_error": "In our tests on 28 metals, its plasma frequencies missed the measured ones by 13% in the median and were mostly too high, most of all in the magnets Fe and FeSn, at 1.7 and 2.6 times the measured."}, "notes": ["BoltzTraP2 interpolated the bands from 1178 irreducible k-points. The sums over the Fermi surface are at 300 K, without spin–orbit coupling. The plasma frequency is Drude's, unscreened. All electrons are taken to have one mean free path λ, which isn't calculated. Correlations that make electrons heavier are left out."], "values": {"plasma_frequency_eV": 4.6, "rms_fermi_velocity_1e5_m_per_s": 5.78, "resistivity_times_mean_free_path_1e-16_ohm_m2": 14.3, "lowest_plasma_frequency_eV": 2.44, "highest_plasma_frequency_eV": 7.18, "resistivity_times_mean_free_path_along_best_axis_1e-16_ohm_m2": 6.07, "resistivity_times_mean_free_path_along_worst_axis_1e-16_ohm_m2": 45.2}, "structure": {"cell": {"a": 4.312, "b": 7.192, "c": 12.977}, "sites": [["Hf", "2a", 0, 0, 0], ["Hf", "4i", 0, 0, 0.3465], ["Hf", "4j", 0.5, 0, 0.1712], ["Ir", "4h", 0, 0.2595, 0.5], ["Ir", "8l", 0, 0.2479, 0.1675], ["Zn", "2d", 0.5, 0, 0.5]], "relaxed_in": "r²SCAN", "starting_structure": "a calculated one from the Alexandria database"}, "ground_state": {"method": "r²SCAN", "program": "dft", "energy_above_hull_meV_per_atom": 50, "magnetic_order": "none"}, "notes_on_the_results": {"notes": ["The plasma frequency is 7.18 eV along b, 2.47 along a and 2.44 along c, with a root mean square of 4.60. On their own k-mesh, these sums have 0.41 states per eV and atom at the Fermi level.", "The resistivity times λ is 6.07 × 10⁻¹⁶ Ω m² along b, 43.8 along a and 45.2 along c, with a harmonic mean of 14.3."]}, "run_times": {"this_property": ["r²SCAN single point with band energies, 8 runs (12 atoms, 243 k-points): from 9 s (bands at 77 k-points) to 25 s (bands at 320 k-points) on 16 vCPUs (AMD EPYC), summing to 2.5 min.", "BoltzTraP2, band interpolation and Boltzmann transport, 4 runs (12 atoms): from 4 s (7 bands, 77 irreducible k-points) to 12 s (8 bands, 1,178 irreducible k-points) on 4 vCPUs (AMD EPYC), summing to 28 s.", "Together these used 42 vCPU-minutes."]}}